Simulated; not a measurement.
{"material": "amorphous La₂O₃", "defect": "interstitial F", "method": "These results are calculated by density functional theory, in the hybrid HSE06 unless a key names another functional. The film is modelled by 6 periodic cells, with no surface, which were chosen from 9 for a low energy and a wide gap. First the learned potential PET-MAD-S 1.6 quenched them from the melt at about 400 K/ps, with springs to keep hot anions from pairing. r²SCAN then aged each by keeping whichever of over 100 local disturbances lowered it, and r²SCAN+rVV10 relaxed it to zero stress. Plain r²SCAN then relaxed its atoms once more. Each site is a random hollow of a cell. The film only relaxes about the defect, and isn't melted or annealed with it, so an impurity that was there during growth may be bonded otherwise. The search can move the defect by a bond or more, and to another place at each charge. Our plane-wave PAW DFT code relaxed each charge at fixed volume and spin, first in r²SCAN (500 eV) from distorted starts and from the neighbouring charges' structures, and then in HSE06 (450 eV) from the best of those, at Γ. Spin–orbit coupling and zero-point motion are left out. Charged cells have Kumagai and Oba's correction, and vertical levels that of Gake et al., both in our own code, with the film's dielectric constants from perturbation theory in r²SCAN, at Γ in one to three of its cells.", "known_error": "In our tests, mostly on vacancies, H and main-group guests in oxides and nitrides, a site's thermodynamic level in HSE06 moved by 0.05 eV in VASP at the same structures (root mean square), by 0.2 in a cell four times as large, and by 0.2 with 60% more starts, which moved a mean of six sites by 0.1. Most hardly moved, and a few by 1 eV or more. Those starts moved HSE06's vertical levels by 0.4 eV, and formation energies in both HSE06 and r²SCAN by 0.2, apart from two sites in Si₃N₄. Where we compared them, HSE06's gaps of such cells lay from about 1.5 eV under measured ones (SiO₂ and AlN) to about 1 over (Nb₂O₅), so whether a level near an edge is in a real film's gap isn't settled.", "check_against_measurements": "In HSE06, eleven vertical levels in amorphous oxides were 0.9 eV from measured absorption, photoemission and detrapping energies (root mean square), which misses our bar of 0.6, though an absorption also has the attraction that these leave out. The error in a change was 1.2 eV, against 2.1 for predicting none. HSE06's thermodynamic levels in two silicate glasses failed against redox potentials in melts: under 80% of pairs were in order, and changes were worse than predicting none. A melt compensates each charge and these cells don't, and the errors follow the defect's charge, by about 1 eV for each unit.", "definitions": "A level is the Fermi level at which two relaxed charges are equal in energy, whatever barrier lies between them. A vertical level keeps the atoms of its first charge, and has no attraction between electron and hole. Each method's edges are its own highest filled and lowest empty levels of the same cell with nothing added. They can be tail states, and they and the film's own traps can lie on the miscoordinated atoms that a fast quench leaves. U is the level at which a charge gains an electron less that at which it loses one. It is given only at sites where every carrier is on or beside the defect, so its mean needn't be the difference of the mean levels. A carrier counts as spread if under about half of it lies in a sphere of 15 atoms' volume. So small a cell can't hold a shallow, hydrogen-like state. A state with no unpaired electron is spin-restricted. Each method has its own state of each charge, which is the lowest that it found, except that one with a spread carrier has to be 0.7 eV lower to count, and one with a carrier trapped elsewhere 0.5 eV. Charges that weren't tried can be lower, as the film itself can trap further carriers. A bond is any contact within 0.45 Å of the covalent radii's sum that no third atom bridges at over 80°. Formation energies have the Fermi level at the method's own valence edge, and exchange atoms with F₂ molecules. They leave out what the glass itself gained, where undoing the defect shows a gain. An atom's spin or share is that in its Voronoi cell.", "charges_tried": ["0", "−1"], "site": "3 of 6", "place_angstrom": [4.77, 10.82, 8.55], "the_host_cells_atoms_by_number_of_bonds_in_r2scan": {"La": {"5": 4, "6": 26, "7": 11, "8": 1}, "O": {"3": 3, "4": 49, "5": 10, "6": 1}}, "structure_before_relaxing_made_from_the_r2scan_host": {"lattice_angstrom": [[12.016, 0.162, -0.108], [0.164, 12.496, -0.089], [-0.107, -0.09, 12.37]], "positions_angstrom": {"La1": [8.09, 1.04, 2.44], "La2": [10.42, 8.41, 5.29], "La3": [-0.1, 2.39, 2.33], "La4": [3.98, 11.62, 10.92], "La5": [6.99, 3.82, 8.95], "La6": [6.84, 1.63, 11.67], "La7": [10.46, 0.33, 5.22], "La8": [6.87, 6.96, 11.58], "La9": [8.24, 8.17, 2.29], "La10": [6.95, 2.65, 5.37], "La11": [9.88, 7.03, 9.17], "La12": [1.73, 8.96, 7.64], "La13": [0.61, 5.46, 6.5], "La14": [4.09, 5.59, 7.23], "La15": [5.44, 10.59, 2.0], "La16": [4.31, 4.54, 11.42], "La17": [10.5, 10.83, 1.85], "La18": [5.06, 8.24, 4.88], "La19": [2.74, 5.06, 3.24], "La20": [1.53, 2.1, 5.25], "La21": [10.28, 0.56, 11.14], "La22": [1.36, 2.12, 11.33], "La23": [0.82, 9.83, 11.17], "La24": [10.09, 4.97, 3.71], "La25": [1.81, 8.53, 3.94], "La26": [10.39, 3.1, 8.25], "La27": [7.29, 0.26, 8.06], "La28": [10.23, 10.38, 8.37], "La29": [7.69, 10.49, 11.68], "La30": [0.91, -0.04, 8.38], "La31": [6.61, 9.13, 8.41], "La32": [4.17, 1.62, 1.96], "La33": [3.94, 2.12, 8.11], "La34": [3.46, 7.8, 0.71], "La35": [1.84, 11.6, 1.88], "La36": [6.62, 4.45, 1.97], "La37": [7.77, 6.21, 6.21], "La38": [7.89, 10.69, 4.97], "La39": [4.38, 11.75, 5.57], "La40": [9.56, 4.2, 12.11], "La41": [11.58, 7.22, 1.03], "La42": [1.01, 6.06, 10.17], "O43": [9.82, 9.05, 0.65], "O44": [1.26, 7.61, 11.94], "O45": [11.86, 8.51, 9.18], "O46": [8.92, 2.59, 10.29], "O47": [5.72, 7.41, 7.06], "O48": [6.34, 10.86, 6.94], "O49": [0.58, 9.56, 2.28], "O50": [10.22, 6.06, 5.81], "O51": [6.15, 2.35, 3.12], "O52": [3.91, 8.79, 2.81], "O53": [0.32, 0.38, 3.64], "O54": [2.62, 3.73, 6.58], "O55": [11.26, 2.4, 12.38], "O56": [11.62, 11.53, 9.78], "O57": [3.37, 6.47, 4.98], "O58": [8.02, 0.51, 4.67], "O59": [4.53, 4.22, 9.1], "O60": [2.13, 6.62, 8.14], "O61": [2.72, 0.95, 9.76], "O62": [5.93, 1.59, 9.54], "O63": [8.09, 8.43, 10.17], "O64": [5.25, 2.86, 0.33], "O65": [6.81, 4.64, 11.18], "O66": [5.87, 10.48, 10.16], "O67": [5.72, 10.38, 4.26], "O68": [11.59, 5.16, 8.44], "O69": [8.32, 2.35, 7.31], "O70": [7.88, 10.73, 2.4], "O71": [11.08, 4.86, 1.6], "O72": [0.34, 4.13, 4.52], "O73": [11.8, 1.82, 9.55], "O74": [8.12, 6.11, 1.14], "O75": [1.67, 6.81, 2.33], "O76": [3.26, 9.58, 5.79], "O77": [7.74, 4.77, 4.2], "O78": [6.17, 4.46, 6.73], "O79": [0.59, 7.74, 5.82], "O80": [8.89, 12.37, 12.69], "O81": [10.71, 6.13, 11.22], "O82": [5.46, 1.21, 6.56], "O83": [3.86, 12.18, 3.16], "O84": [8.54, 5.4, 8.36], "O85": [1.99, 4.29, 11.29], "O86": [2.57, 0.61, 6.73], "O87": [9.27, 11.73, 6.82], "O88": [14.35, 10.63, 9.37], "O89": [2.57, 0.74, 0.43], "O90": [5.75, -0.14, 0.42], "O91": [3.02, 10.16, 12.54], "O92": [4.43, 5.47, 1.65], "O93": [7.6, 8.12, 4.58], "O94": [12.02, 11.83, 0.25], "O95": [8.65, 11.66, 9.81], "O96": [4.6, 6.82, 11.29], "O97": [10.21, 10.54, 4.2], "O98": [9.96, 2.22, 3.42], "O99": [6.44, 8.77, 0.72], "O100": [10.35, 7.37, 3.17], "O101": [0.09, 10.6, 7.09], "O102": [2.34, 2.74, 2.95], "O103": [8.15, 2.97, 0.99], "O104": [11.69, 1.76, 6.62], "O105": [8.92, 8.48, 7.31], "F106": [4.77, 10.82, 8.55]}}, "gap_in_hse06_ev": 4.67, "gap_in_r2scan_ev": 3.67, "levels": [{"charges": "0/−1", "above_valence_edge_in_hse06_ev": 0.51, "below_conduction_edge_in_hse06_ev": 4.16, "above_valence_edge_in_r2scan_ev": -0.05, "notes_on_hse06": ["Here the spin changes on the atoms beside the F, and hardly on the F itself."]}], "vertical_levels": [{"from_charge": "0", "to_charge": "−1", "above_valence_edge_in_hse06_ev": 2.3, "below_conduction_edge_in_hse06_ev": 2.37}], "states_in_hse06": [{"charge": "0", "unpaired_electrons": 1, "carriers": "on or beside the defect", "lowest_of_the_charges_tried_at_fermi_levels": "below 0.51 eV", "formation_energy_in_hse06_ev": -1.9, "formation_energy_in_r2scan_ev": -2.35, "bonds_of_the_added_F": "La at 2.50, La at 2.56, La at 3.07 Å", "atoms_with_most_spin": [{"atom": "O66", "spin": 0.59, "from_the_added_atom_angstrom": 2.8, "bonds": "La at 2.49, La at 2.51, La at 2.52, La at 2.73 Å"}, {"atom": "O99", "spin": 0.38, "from_the_added_atom_angstrom": 5.2, "bonds": "La at 2.46, La at 2.52, La at 2.54, La at 2.58 Å"}], "other_minima": [{"uncorrected_energy_over_this_in_hse06_ev": -0.26, "unpaired_electrons": 1, "carriers": "some trapped elsewhere in the film"}, {"uncorrected_energy_over_this_in_hse06_ev": 0.18, "unpaired_electrons": 1}], "unpaired_electrons_tried_in_either_method": [1], "starts": {"HSE06": 3, "r²SCAN": 20}, "largest_force_ev_per_angstrom": 0.015, "relaxed_positions_of_atoms_that_moved_over_0.15_angstrom": {"La1": [8.32, 1.27, 2.51], "La3": [0.18, 2.41, 2.29], "La4": [4.11, 11.21, 10.62], "La5": [6.99, 4.03, 9.0], "La7": [10.61, 0.44, 5.29], "La8": [6.79, 6.94, 11.31], "La20": [1.66, 2.23, 5.35], "La26": [10.43, 2.84, 8.24], "La27": [7.52, 0.51, 8.08], "La28": [10.12, 10.48, 8.26], "La29": [7.88, 10.45, 11.77], "La31": [6.85, 9.06, 8.37], "La33": [4.0, 2.03, 8.21], "La38": [7.9, 10.79, 4.85], "La39": [4.18, 11.78, 5.54], "O47": [5.74, 7.55, 6.94], "O48": [7.8, 10.8, 7.24], "O49": [0.57, 9.64, 2.49], "O56": [11.44, 11.43, 9.84], "O58": [8.23, 0.6, 4.84], "O61": [2.83, 0.77, 9.9], "O62": [6.03, 1.77, 9.47], "O63": [8.64, 9.04, 9.95], "O64": [5.13, 2.7, 0.28], "O65": [6.65, 4.61, 11.27], "O66": [5.89, 9.43, 10.64], "O67": [5.7, 10.49, 4.44], "O68": [11.39, 5.12, 8.47], "O69": [8.25, 2.78, 7.31], "O72": [0.47, 4.24, 4.5], "O73": [11.89, 1.69, 9.62], "O74": [8.0, 6.17, 0.97], "O80": [9.04, 12.35, 12.96], "O84": [7.67, 6.33, 9.0], "O87": [10.03, 12.79, 7.54], "O88": [14.22, 10.55, 9.34], "O89": [2.04, 1.22, 1.02], "O90": [5.74, -0.39, 0.13], "O95": [8.25, 12.17, 10.19], "O97": [10.18, 10.63, 4.36], "O98": [10.13, 2.34, 3.4], "O99": [6.44, 8.86, 0.51], "O102": [2.61, 2.86, 3.25], "O104": [11.81, 2.03, 6.52], "O105": [9.11, 8.29, 7.16], "F106": [5.11, 10.94, 8.35]}}, {"charge": "−1", "unpaired_electrons": 0, "lowest_of_the_charges_tried_at_fermi_levels": "above 0.51 eV", "formation_energy_in_hse06_ev": -1.39, "formation_energy_in_r2scan_ev": -2.39, "correction_included_in_hse06_ev": 0.01, "bonds_of_the_added_F": "La at 2.46, La at 2.55, La at 2.57, La at 2.83 Å", "other_minima": [{"uncorrected_energy_over_this_in_hse06_ev": 0.09, "unpaired_electrons": 0}], "unpaired_electrons_tried_in_either_method": [0], "starts": {"HSE06": 2, "r²SCAN": 16}, "largest_force_ev_per_angstrom": 0.02, "relaxed_positions_of_atoms_that_moved_over_0.15_angstrom": {"La1": [8.38, 1.26, 2.43], "La3": [0.15, 2.48, 2.29], "La4": [4.12, 11.38, 10.63], "La7": [10.65, 0.08, 5.37], "La19": [2.8, 5.18, 3.33], "La20": [1.52, 2.19, 5.37], "La31": [6.77, 9.03, 8.33], "La32": [4.13, 1.73, 2.13], "La33": [3.99, 1.99, 8.2], "La38": [7.89, 10.8, 4.84], "La39": [4.42, 11.71, 5.79], "O48": [6.48, 10.71, 6.83], "O49": [0.58, 9.68, 2.41], "O58": [8.33, 0.58, 4.62], "O61": [2.69, 0.96, 9.91], "O63": [8.18, 8.29, 10.16], "O66": [5.88, 10.0, 10.2], "O83": [3.85, 12.18, 2.95], "O89": [2.03, 1.32, 0.99], "O90": [5.78, -0.38, 0.08], "O98": [10.1, 2.53, 3.2], "O101": [0.04, 10.75, 7.03], "O102": [2.6, 2.88, 3.34], "F106": [4.69, 11.98, 8.31]}}]}